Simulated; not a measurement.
{"formula": "Tl3Ce3ZrSe8", "space_group": "R-3m", "property": "band gap", "method": {"name": "HSE06, without phonons or spin–orbit coupling", "program": "dft", "known_error": "We have no test on such magnets, and in our tests on 44 magnetic insulators of 3d metals HSE06 missed the measured gap by 0.7 eV on average."}, "notes": ["The least direct gap is taken within one spin.", "Spin–orbit coupling, which is left out, splits a partly filled f shell, and may change this gap markedly.", "Coordinates of k are in the reciprocal axes of the conventional cell.", "The remaining notes are on the crystal's structure and ground state.", "r²SCAN leaves the 4f electron of trivalent Ce at the Fermi level, which can make an insulator a metal. A partly filled 4f shell has several states in r²SCAN, and a calculation can end in one that is up to 0.1 eV per atom above the lowest.", "r²SCAN+rVV10 can choose the wrong magnetic order, or give one to a crystal that really has none."], "caution": "The crystal's structure or ground state is in some doubt; see the notes after the results.", "values": {"band_gap_eV": 1.42, "gap_type": "between opposite spins", "valence_top_at": "zone-boundary point k = (0, 0, 1.5)", "conduction_bottom_at": "zone-boundary point k = (0, 0, 1.5)", "least_direct_gap_eV": 1.44, "least_direct_gap_at": "zone-boundary point k = (0, 0, 1.5)", "band_gap_with_spin_orbit_eV": null}, "structure": {"cell": {"a": 8.456, "c": 23.006}, "sites": [["Tl", "9d", 0.5, 0, 0.5], ["Ce", "9e", 0.5, 0, 0], ["Zr", "3a", 0, 0, 0], ["Se", "6c", 0, 0, 0.2617], ["Se", "18h", 0.1538, 0.8462, 0.0675]], "relaxed_in": "r²SCAN+rVV10", "starting_structure": "a calculated one from the Alexandria database"}, "ground_state": {"method": "r²SCAN+rVV10", "program": "dft", "energy_above_hull_meV_per_atom": 34, "band_gap_eV": 0.51, "band_gap_with_spin_orbit_eV": 0.46, "magnetic_order": "ferromagnetic", "kind_of_order_is_decided_in_this_method": false}, "notes_on_the_results": {"notes": ["The valence top is in the minority spin, and the conduction bottom in the other.", "HSE06 with spin–orbit coupling isn't set up here for magnets. The change that the coupling makes in r²SCAN+rVV10 would leave a gap of 1.37 eV, but what it does to this partly filled shell there needn't hold in HSE06.", "The remaining notes are on the crystal's structure and ground state.", "The magnetic order is undecided, since the lowest states are too close to rank with confidence."]}, "run_times": {"this_property": ["HSE06 single point with band energies (15 atoms, 16 k-points, bands at 2 k-points, spin-polarised): 7.3 min on 16 vCPUs (Intel Xeon)."]}}